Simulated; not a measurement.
{"formula": "Fe3NiIr4", "space_group": "I4/mmm", "property": "Mössbauer parameters", "of": {"nucleus": "193Ir"}, "method": {"name": "r²SCAN", "program": "dft", "known_error": "These runs use the DFT code's usual PAW data, as the ground state did."}, "notes": ["The hyperfine field rests on the calculated magnetic order, leaves out its orbital and dipolar parts, which can be as large, and isn't given as a value. It has hardly been tested at this nucleus, and may be several times off.", "Spin–orbit coupling is left out, which can move the gradients at and beside Ir. In our tests it moved some heavy elements' by next to nothing, and Bi's in Bi₂Se₃ by over half.", "The gradients are those of the magnetic state, whose order, uneven filling of the orbitals or slight distortion can give a site a gradient or an asymmetry that the structure's symmetry forbids.", "The remaining notes are on the crystal's structure and ground state.", "r²SCAN puts the magnetic metals Cr, Fe and Co too low in energy beside many of their compounds, so one that has been made can seem unstable, most of all where that element is among its competing phases.", "r²SCAN can give a metal moments that are too large, or that the real one lacks, and can choose the wrong order."], "values": {"sites": {"Ir": {"isomer_shift_mm_per_s": 0.47, "quadrupole_splitting_mm_per_s": 1.79, "Vzz_1e21_V_per_m2": 11.3, "asymmetry": 0.4, "Vzz_axis": "along c", "contact_hyperfine_field_T": null}}}, "structure": {"cell": {"a": 3.908, "c": 13.736}, "sites": [["Fe", "2a", 0, 0, 0], ["Fe", "4e", 0, 0, 0.2503], ["Ni", "2b", 0, 0, 0.5], ["Ir", "8g", 0, 0.5, 0.1248]], "relaxed_in": "r²SCAN", "starting_structure": "a calculated one from the Alexandria database"}, "ground_state": {"method": "r²SCAN", "program": "dft", "energy_above_hull_meV_per_atom": 28, "magnetic_order": "antiferromagnetic"}, "notes_on_the_results": {"notes": ["The parameters are for atoms at rest. Velocities are for the γ ray of 73 keV. The splitting has the sign of eQVzz, for the ground level's tabulated quadrupole moment Q of +751 mb (Stone, IAEA, INDC(NDS)-0833, 2021).", "At Ir the calculation gives a contact hyperfine field of zero.", "By Löwdin's projections in the DFT code, Ir's d orbitals hold 8.09 electrons, and dxy + dx²−y² − (dxz + dyz)/2 − dz² is −0.11, with z along the axis of Vzz. These counts move charge from anions to cations, so they compare only between sites with like neighbours, and to about 0.03 electron. A positive imbalance makes Vzz more positive, but uneven p orbitals, which aren't counted, often outweigh it.", "The isomer shift is against Ir metal, from the density at the nucleus by a straight line that is fitted to the measured shifts of 7 sites. So few sites make the known error itself unsure, and five of them are complex ions, which we calculated in salts of our own choice."]}, "run_times": {"this_property": ["r²SCAN single point with electric field gradients (16 atoms, 864 k-points, spin-polarised): 3.0 min on 16 vCPUs (Intel Xeon).", "r²SCAN single point with electric field gradients on a coarser k-mesh as a check (16 atoms, 480 k-points, spin-polarised): 96 s on 16 vCPUs (Intel Xeon).", "r²SCAN single point (16 atoms, 480 k-points, spin-polarised): 1.9 min on 16 vCPUs (Intel Xeon).", "Together these used 1.7 vCPU-hours."]}}